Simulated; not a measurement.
{"formula": "GdTiO3", "space_group": "Pnma", "property": "magnetic ground state among collinear orders", "method": {"name": "r²SCAN", "program": "dft", "known_error": "On compounds whose moments are Gd's in our tests, it told rightly whether a magnet has a net moment or is an antiferromagnet in 74 of 88, and gave a net moment to 14 of the 68 antiferromagnets."}, "notes": ["The moments are spins alone, and a site's is that within a sphere whose radius is about 0.4 of its atom's shortest bond."], "caution": "Some of these results are doubtful; see the notes after them.", "structure": {"cell": {"a": 5.715, "b": 7.652, "c": 5.371}, "sites": [["Gd", "4c", 0.0729, 0.25, 0.4786], ["Ti", "4a", 0, 0, 0], ["O", "4c", 0.4665, 0.25, 0.612], ["O", "8d", 0.1951, 0.5536, 0.6943]], "relaxed_in": "r²SCAN", "starting_structure": "a calculated one from the Materials Project"}, "values": {"magnetic_order": "ferrimagnetic", "kind_of_order_is_decided_in_this_method": true, "net_moment_μB_per_formula_unit": 6.0, "magnetisation_T": 1.19, "site_moments_μB": {"Gd": 6.8, "Ti": -0.62}, "list_of_orders": [{"order": "the ground state's order (spins opposed in none of the Ti–Ti pairs at 3.83 Å, none at 3.93 Å, none of the Gd–Gd pairs at 3.77 Å, none at 3.92 Å and all of the Gd–Ti pairs at 3.12 Å)", "energy_meV_per_magnetic_atom": -34}, {"order": "spins opposed in none of the Ti–Ti pairs at 3.83 Å, none at 3.93 Å, half of the Gd–Gd pairs at 3.77 Å, half at 3.92 Å and 3/4 of the Gd–Ti pairs at 3.12 Å", "energy_meV_per_magnetic_atom": -26}, {"order": "spins opposed in none of the Ti–Ti pairs at 3.83 Å, none at 3.93 Å, all of the Gd–Gd pairs at 3.77 Å, all at 3.92 Å and half of the Gd–Ti pairs at 3.12 Å", "energy_meV_per_magnetic_atom": -17.7}, {"order": "parallel spins", "energy_meV_per_magnetic_atom": 0}, {"order": "spins opposed in all of the Ti–Ti pairs at 3.83 Å, all at 3.93 Å, all of the Gd–Gd pairs at 3.77 Å, none at 3.92 Å and half of the Gd–Ti pairs at 3.12 Å", "energy_meV_per_magnetic_atom": 0.1}]}, "measured": ["The measured magnetic order is ferrimagnetic, with the Ti moments opposite to those of Gd, at low temperature (quoted by Zhang et al., arXiv:1309.1531, 2013).", "The measured net moment is 6 μB per formula unit, by magnetometry, on a single crystal (Lovinger et al., arXiv:2009.10222, 2020).", "A real order can be non-collinear, or repeat over a longer distance than any of the few arrangements that are calculated.", "A measured moment includes the orbital part, which a calculation without spin–orbit coupling leaves out.", "Measured: net moment 1.2 μB/atom (by magnetometry, on a single crystal).", "Measured: saturation moment per atom 1.2 μB (single crystal, magnetometry).", "Measured: saturation moment per atom 1.16 μB (at high field, magnetization)."], "ground_state": {"method": "r²SCAN", "program": "dft", "energy_above_hull_meV_per_atom": 2}, "notes_on_the_results": {"notes": ["By their coarse meshes of k-points, the list's energies can be several meV off.", "Spins are opposed in all of the Gd–Ti pairs at 3.10 Å and in all at 3.23 Å. The pairs of Ti spins that O bridges at over 140° are Ti–O–Ti at 3.83 Å (143°) and 3.92 Å (146°).", "This is the lowest state found from 37 collinear starts. The list's distances and energies, per Gd or Ti atom, are from rougher runs with fewer k-points, on the structure relaxed from parallel spins. With the two compared states relaxed and with the full k-points, this state lies 35 meV per Gd or Ti atom below parallel spins. The list leaves out further states, from −17.7 up.", "Without a U, the gap in r²SCAN of a compound with moments on an open d shell can be several times too narrow."]}}